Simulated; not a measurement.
{"formula": "LaYAlGe", "space_group": "Amm2", "property": "plasma frequency and Fermi velocity", "method": {"name": "r²SCAN", "program": "The DFT code and BoltzTraP2 26.3.1", "known_error": "In our tests on 28 metals, its plasma frequencies missed the measured ones by 13% in the median and were mostly too high, most of all in the magnets Fe and FeSn, at 1.7 and 2.6 times the measured."}, "notes": ["BoltzTraP2 interpolated the bands from 335 irreducible k-points. The sums over the Fermi surface are at 300 K, without spin–orbit coupling. The plasma frequency is Drude's, unscreened. All electrons are taken to have one mean free path λ, which isn't calculated. Correlations that make electrons heavier are left out.", "These are the figures of the magnetic order that is given, and can change much with that order."], "caution": "The crystal's structure or ground state is in some doubt; see the notes after the results.", "structure": {"cell": {"a": 4.103, "b": 4.487, "c": 11.313}, "sites": [["La", "2a", 0, 0, 0], ["Y", "2b", 0.5, 0, 0.2817], ["Al", "2b", 0.5, 0, 0.5783], ["Ge", "2a", 0, 0, 0.7199]], "relaxed_in": "r²SCAN", "starting_structure": "a calculated one from the Alexandria database"}, "values": {"plasma_frequency_eV": 2.79, "rms_fermi_velocity_1e5_m_per_s": 3.89, "resistivity_times_mean_free_path_1e-16_ohm_m2": 26.1, "lowest_plasma_frequency_eV": 2.03, "highest_plasma_frequency_eV": 3.73, "resistivity_times_mean_free_path_along_best_axis_1e-16_ohm_m2": 16.3, "resistivity_times_mean_free_path_along_worst_axis_1e-16_ohm_m2": 41.6, "spin_polarisation_of_current_percent": 38}, "ground_state": {"method": "r²SCAN", "program": "dft", "energy_above_hull_meV_per_atom": 60, "magnetic_order": "ferromagnetic", "kind_of_order_is_decided_in_this_method": false}, "notes_on_the_results": {"notes": ["The plasma frequency is 3.73 eV along a, 2.32 along c and 2.03 along b, with a root mean square of 2.79.", "The resistivity times λ is 16.3 × 10⁻¹⁶ Ω m² along a, 33.7 along c and 41.6 along b, with a harmonic mean of 26.1.", "The mean plasma frequency is 2.32 eV for the majority spin and 1.56 eV for the minority spin, which add in squares. In these sums the two spins have 0.30 and 0.21 states per eV and atom, with root-mean-square velocities of 4.20 and 3.40 × 10⁵ m/s. With one relaxation time, the current's spin polarisation is 38%, in favour of the majority spin.", "The remaining notes are on the crystal's structure and ground state.", "The magnetic order is undecided, since a rougher run with opposed spins, which are slight within the atomic spheres, ended near or below parallel spins and wasn't followed up. DFT often gives a metal weak moments that the real one lacks, so this one's may not be real."]}, "run_times": {"this_property": ["r²SCAN single point with band energies, 3 runs (4 atoms, 2,048 k-points, spin-polarised): from 35 s (bands at 320 k-points) to 40 s (bands at 132 k-points) on 16 vCPUs (AMD EPYC), summing to 1.9 min.", "BoltzTraP2, band interpolation and Boltzmann transport, 2 runs (4 atoms, 6 bands): 5 s (132 irreducible k-points) and 5 s (335 irreducible k-points) on 4 vCPUs (AMD EPYC).", "Together these used 31 vCPU-minutes."]}}